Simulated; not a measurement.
{"formula": "Li3BaP2", "space_group": "C2/m", "property": "refractive index and optical absorption", "method": {"name": "r²SCAN by independent particles, moved to HSE06's gap, without excitons, local fields, phonons or spin–orbit coupling", "program": "dft", "known_error": "In our tests on 54 crystals with direct gaps over 1.2 eV, it missed the refractive index measured below the gap by 3% on average, while Abbe numbers were about a quarter too high, and absorption near the edge was often only half the measured."}, "notes": ["The onsets share the error of HSE06's gap. In our tests on 150 semiconductors to which it gave 1 to 4 eV, HSE06 missed the measured gap by 0.3 eV on average, and was up to about 1 eV too narrow in ionic ones.", "Coordinates of k are in the reciprocal axes of the conventional cell."], "caution": "Some of these results are doubtful; see the notes after them.", "structure": {"cell": {"a": 15.398, "b": 4.352, "c": 7.717, "beta": 113.84}, "sites": [["Li", "4i", 0.0246, 0, 0.3444], ["Li", "4i", 0.3195, 0, 0.552], ["Li", "4i", 0.3986, 0, 0.3082], ["Ba", "4i", 0.1533, 0, 0.0865], ["P", "4i", 0.1717, 0, 0.6515], ["P", "4i", 0.4843, 0, 0.8443]], "relaxed_in": "r²SCAN", "starting_structure": "a calculated one from the Alexandria database"}, "values": {"refractive_index_at_long_wavelengths": 2.76, "electronic_permittivity": 7.64, "refractive_index_at_589_nm": 3.1, "refractive_index_at_589_nm_by_polarisation": {"perpendicular to the bc plane": 3.05, "along b": 3.1, "along c": 3.15}, "birefringence_at_long_wavelengths": 0.131, "birefringence_at_589_nm": 0.097, "abbe_number": null, "onset_of_direct_absorption_at_1_per_μm_eV": 1.7, "onset_above_band_gap_eV": 0.67, "onset_of_direct_absorption_at_10_per_μm_eV": 2.61, "direct_absorption_at_589_nm_per_μm": 7.0, "efficiency_of_an_ideal_solar_cell_0.5_μm_thick_by_direct_absorption_percent": 17.6}, "ground_state": {"method": "r²SCAN", "program": "dft", "energy_above_hull_meV_per_atom": 5, "magnetic_order": "none"}, "notes_on_the_results": {"notes": ["Every transition is moved up by 0.32 eV, which makes the least direct gap 1.19 eV, as in HSE06. The band gap in HSE06 is 1.03 eV, and without phonons nothing is absorbed between the two.", "The transition across r²SCAN's least direct gap, at a point near k = (0.69, 0, −0.54), is weak: its Kane energy 2|p|²/m is 0.07 eV, as a mean over polarisations. The first transition at that point whose mean Kane energy is 1 eV or more lies 2.39 eV higher.", "Direct absorption that is under 1 per μm, but can still matter in a thick piece, begins at the least direct gap of 1.19 eV.", "Some polarisation reaches 1 per μm at 1.69 eV, and at 1.82 eV all of them do, a spread of 0.13 eV. The first polarisation lies nearly perpendicular to the bc plane and the last at 4° from c, 86° apart.", "Up to 8 eV, the mean ε₂, smoothed by 0.1 eV, has peaks of 2.0 at 2.1 eV and 10 at 4.4 eV.", "Light of 589 nm lies above the direct gap, so the index there is the real part of a complex one, which we haven't tested and which can change fast with the wavelength. The mean index rises by 0.1788 from 656 to 486 nm, for an Abbe number of 11.7, which doesn't count, since the crystal absorbs at or near those wavelengths.", "Sunlight (AM1.5G) offers 46.8 mA/cm² above the band gap of 1.03 eV, of which a film 500 nm thick on a mirror, with no reflection at its front, absorbs 26.5 by direct transitions. With only the radiative loss of a perfect absorber with that gap, a film's efficiency would be 17.6%.", "The remaining notes are on the crystal's structure and ground state.", "At its size, the gap in r²SCAN is typically 20 to 40% too narrow, by our tests, and can be under half the real one."]}, "run_times": {"this_property": ["HSE06 single point with band energies (12 atoms, 72 k-points, bands at 5 k-points): 24 s on 16 vCPUs (Intel Xeon).", "r²SCAN single point with independent-particle optics (12 atoms, 144 k-points, 86 bands, k·p interpolation between the k-points): 41 s on 4 vCPUs (AMD EPYC).", "r²SCAN single point with independent-particle optics (12 atoms, 144 k-points, 1 k-point for the optics, 28 empty bands): 18 s on 4 vCPUs (AMD EPYC).", "Together these used 10 vCPU-minutes."]}}